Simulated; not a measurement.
{"formula": "PbCu2O2", "space_group": "C2/c", "property": "the band gap in the modified Becke–Johnson potential, a semilocal stand-in for a hybrid", "method": {"name": "the mBJ potential, starting from the crystal as relaxed in r²SCAN", "program": "VASP 6.6.1", "run_in": "mBJ", "in_general": "Tran and Blaha's potential (2009) is made for gaps. It is self-consistent on the ground state's structure and magnetic order, without spin–orbit coupling. In our tests against measured gaps, it erred by 0.2 eV without bias for 29 common s–p semiconductors, where r²SCAN was 0.55 too low. mBJ averaged 0.7 too low for wide-gap insulators, 0.4 for empty d shells and 1.3 for copper(I). Open d shells can be far off. VASP gives the potential and its levels, and our own scripts find the band edges.", "caveats": ["The authors of mBJ fitted its two parameters to the measured band gaps of 23 solids, and this crystal may have been among them."]}, "values": {"band_gap_in_mBJ_in_eV": 0.63, "excess_of_the_least_direct_gap_over_the_band_gap_in_mBJ_in_eV": 0.05}, "structure": {"cell": {"a": 8.125, "b": 8.349, "c": 6.013, "beta": 132.51}, "sites": [["Pb", "4e", 0, 0.3769, 0.25], ["Cu", "4a", 0, 0, 0], ["Cu", "4c", 0.25, 0.25, 0], ["O", "8f", 0.1709, 0.1803, 0.2074]], "relaxed_in": "r²SCAN", "starting_structure": "a measured one from the Crystallography Open Database"}, "notes_on_the_results": {"notes": ["Band gap in mBJ, by VASP, on the structure that r²SCAN gave: 0.63 eV, indirect, from the zone-boundary point k = (0.5, 0.5, −0.5) to the zone-boundary point k = (0, 1, 0). The least direct gap is 0.68 eV, at the zone-boundary point k = (0, 1, 0). Here k is in the reciprocal axes of the conventional cell.", "The potential's strength c, which follows from the cell's mean of |∇ρ|/ρ, is 1.32. Becke and Johnson's own potential has c = 1.", "Band gap in r²SCAN itself, by our DFT code in the ground state: 0.85 eV, indirect, from the zone-boundary point k = (0.5, 0.5, −0.5) to the zone-boundary point k = (0, 1, 0)."]}, "run_times": {"this_calculation": ["VASP, mBJ ground state and band-edge search (10 atoms, 5×5×5 k-mesh): 10 min on 16 vCPUs (AMD EPYC)."]}}